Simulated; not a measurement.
{"formula": "Rb2U3Se8", "space_group": "C2/m", "property": "band gap", "method": {"name": "HSE06, without phonons or spin–orbit coupling", "program": "dft", "known_error": "We have no test on such magnets, and in our tests on four magnetic dioxides of actinides HSE06 missed the measured gap by 0.3 eV on average."}, "notes": ["HSE06 with spin–orbit coupling isn't set up here for magnets.", "Spin–orbit coupling, which is left out, splits a partly filled f shell, and may change this gap markedly.", "Coordinates of k are in the reciprocal axes of the conventional cell.", "The remaining notes are on the crystal's structure and ground state.", "A partly filled 5f shell has several states in r²SCAN, and a calculation can end in one that is up to 0.1 eV per atom above the lowest, with another gap and another ranking of the magnetic orders.", "The ground state's moments on uranium are the spins alone, without the orbital moments that spin–orbit coupling brings. The real moments on uranium, and their order, may be quite different, or they may vanish.", "r²SCAN puts the filled 5f levels of uranium too high and the empty ones too low, so the real gap may be much wider than r²SCAN's.", "The ground state's two gaps alone don't show whether spin–orbit coupling has inverted the bands.", "r²SCAN+rVV10 can choose the wrong magnetic order, or give one to a crystal that really has none."], "caution": "The crystal's structure or ground state is in some doubt; see the notes after the results.", "structure": {"cell": {"a": 16.164, "b": 8.383, "c": 7.205, "beta": 107.96}, "sites": [["Rb", "4i", 0.2665, 0, 0.8339], ["U", "2a", 0, 0, 0], ["U", "4h", 0, 0.2584, 0.5], ["Se", "4i", 0.0972, 0, 0.397], ["Se", "4i", 0.3929, 0, 0.5364], ["Se", "8j", 0.095, 0.2289, 0.8901]], "relaxed_in": "r²SCAN+rVV10", "starting_structure": "a calculated one from the Alexandria database"}, "values": {"band_gap_eV": 0.42, "gap_type": "direct", "valence_top_at": "zone-boundary point k = (0.5, 0.5, −0.5)", "conduction_bottom_at": "zone-boundary point k = (0.5, 0.5, −0.5)", "least_direct_gap_eV": 0.42, "band_gap_with_spin_orbit_eV": null}, "ground_state": {"method": "r²SCAN+rVV10", "program": "dft", "energy_above_hull_meV_per_atom": 63, "band_gap_eV": 0.11, "band_gap_with_spin_orbit_eV": 0.06, "magnetic_order": "ferrimagnetic", "kind_of_order_is_decided_in_this_method": false}, "notes_on_the_results": {"notes": ["Both edges belong to the majority spin.", "The conduction bands are as low at the zone-boundary point k = (0.5, 0.5, 0), to within 0.01 eV.", "The remaining notes are on the crystal's structure and ground state.", "The magnetic order is undecided, since the lowest states are too close to rank with confidence."]}, "run_times": {"this_property": ["HSE06 single point with band energies, 2 runs (13 atoms, 24 k-points, spin-polarised): 7.2 min (bands at 6 k-points) and 12 min (bands at 7 k-points) on 16 vCPUs.", "HSE06 single point with band energies (13 atoms, 24 k-points, bands at 6 k-points, spin-polarised): 7.3 min on 32 vCPUs (Intel Xeon).", "PBEsol+U single point, 2 runs (13 atoms, 6 k-points, spin-polarised): 12 to 73 s each on 4 vCPUs (AMD EPYC).", "PBEsol+U search for the lowest filling of the orbitals (13 atoms, 6 k-points, spin-polarised, light settings): 68 s on 4 vCPUs (AMD EPYC).", "Together these used 9.2 vCPU-hours."]}}